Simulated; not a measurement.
{"formula": "BaFe4B4", "space_group": "P4_2/n", "property": "electric field gradients and quadrupole couplings", "method": {"name": "r²SCAN", "program": "dft", "known_error": "In our tests on 74 crystals, none a known magnet or with a U, 83 quadrupole couplings lay typically 10% from the measured ones, but small ones can be far off, and in four salts with nearly degenerate d orbitals Fe's Mössbauer splittings were mostly 1.6 to 3 times too large."}, "notes": ["The gradients are for atoms at rest. Vzz is the tensor's principal value of largest size. A coupling is the size of eQVzz/h, for the isotope's tabulated quadrupole moment Q (Stone, IAEA, INDC(NDS)-0833, 2021).", "The gradients are those of the magnetic state, whose order, uneven filling of the orbitals or slight distortion can give a site a gradient or an asymmetry that the structure's symmetry forbids. Where it makes a site's atoms differ, the largest is given. An NQR line leaves out the hyperfine field of that order, which would split it.", "The remaining notes are on the crystal's structure and ground state.", "r²SCAN puts the magnetic metals Cr, Fe and Co too low in energy beside many of their compounds, so one that has been made can seem unstable, most of all where that element is among its competing phases.", "r²SCAN can give a metal moments that are too large, or that the real one lacks, and can choose the wrong order."], "caution": "Some of these results are doubtful; see the notes after them.", "structure": {"origin_choice": 2, "cell": {"a": 7.389, "c": 3.86}, "sites": [["Ba", "2a", 0.25, 0.25, 0.25], ["Fe", "8g", 0.121, 0.6342, 0.1326], ["B", "8g", 0.0544, 0.9193, 0.1349]], "relaxed_in": "r²SCAN", "starting_structure": "a guess, made by putting other elements into a known structure and scaling its cell"}, "values": {"sites": {"Ba": {"Vzz_1e21_V_per_m2": 24.3, "asymmetry": 0.0, "isotope": "137Ba", "quadrupole_coupling_size_MHz": 138, "highest_NQR_line_MHz": 69.2}, "Fe": {"Vzz_1e21_V_per_m2": -8.74, "asymmetry": 0.26}, "B": {"Vzz_1e21_V_per_m2": 1.18, "asymmetry": 0.55, "Vzz_axis": "at right angles to c", "isotope": "11B", "quadrupole_coupling_size_MHz": 1.16, "highest_NQR_line_MHz": 0.61}}}, "ground_state": {"method": "r²SCAN", "program": "dft", "energy_above_hull_meV_per_atom": 259, "magnetic_order": "antiferromagnetic"}, "notes_on_the_results": {"notes": ["By Löwdin's projections, B's p orbital along the axis of Vzz holds 0.80 electrons, and the two across it 0.96 each on average. These counts move charge from anions to cations, so they compare only between sites with like neighbours, and to about 0.03 electron. In our tests an imbalance of under 0.2 electron followed the gradient poorly.", "At Ba and Fe, a coarser mesh of k-points may change the gradient by up to a quarter, or by 0.04 × 10²¹ V/m² where it is small."]}, "run_times": {"this_property": ["r²SCAN single point with electric field gradients, 2 runs (36 atoms, spin-polarised): 51 s (160 k-points) and 81 s (256 k-points) on 16 vCPUs.", "r²SCAN single point (36 atoms, 256 k-points, spin-polarised): 82 s on 16 vCPUs (AMD EPYC).", "Together these used 57 vCPU-minutes."]}}